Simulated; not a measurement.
{"formula": "LiAg2Bi3S6", "space_group": "C2/m", "property": "relaxed structure and formation energy", "method": {"name": "r²SCAN", "program": "dft", "known_error": "On compounds other than oxides and halides in our tests, it missed measured formation enthalpies by 0.06 eV per atom and volumes by 1.6% on average. Its competing phases and elements may have used any of our builds. Put on one zero, their energies agreed within 0.13 meV per atom in nine of ten, but about one magnetic run in fifty ended in another state."}, "notes": ["A learned potential took the relaxation's first steps, and DFT finished it. No distortion of lower symmetry was looked for, except any that an order of spins or orbitals brings, so the crystal may be unstable against one.", "The values with spin–orbit coupling rest on a further run, with no atom moved. All the others leave it out. In our tests on four compounds of Pb, formation energies lay 0.12 eV per atom below measured enthalpies on average without the coupling, and 0.03 below with it.", "The hull is built from a list of measured and predicted phases of these elements, in the same method. Most of those were relaxed by a learned potential and then loosely by DFT, which in a few left the potential's cell as it was.", "In our tests the cohesive energies of 22 transition metals missed by 0.4 eV per atom on average, and a compound carries its elements' errors in proportion.", "Without spin–orbit coupling, which lowers free atoms of Tl, Pb, Bi and Po, the cohesive energy is too high.", "A label such as Bi1 counts that element's sites, in the structure's order.", "The formation energy is relative to bcc Li, fcc Ag, rhombohedral Bi and orthorhombic S₈.", "Our list of phases has no other structure of this formula, so none was compared.", "r²SCAN puts Cu's and Ag's filled d levels too high, so such a compound's gap is typically 0.6 to 1.1 eV too narrow, and can close.", "With spin–orbit coupling a gap in r²SCAN is usually too narrow, so it needn't be nearer the real one than the gap without."], "structure": {"cell": {"a": 17.256, "b": 4, "c": 7.82, "beta": 101.2}, "sites": [["Li", "2a", 0, 0, 0], ["Ag", "4i", 0.3331, 0, 0.6724], ["Bi", "2c", 0, 0, 0.5], ["Bi", "4i", 0.3339, 0, 0.1696], ["S", "4i", 0.1608, 0, 0.081], ["S", "4i", 0.167, 0, 0.5703], ["S", "4i", 0.4971, 0, 0.2418]], "relaxed_in": "r²SCAN", "before_relaxation": {"source": "a calculated one from the Alexandria database", "space_group": "C2/m", "cell": {"a": 17.335, "b": 4.017, "c": 7.846, "beta": 101.27}, "sites": [["Li", "2a", 0, 0, 0], ["Ag", "4i", 0.3341, 0, 0.6738], ["Bi", "2c", 0, 0, 0.5], ["Bi", "4i", 0.3334, 0, 0.1702], ["S", "4i", 0.1612, 0, 0.0816], ["S", "4i", 0.1673, 0, 0.57], ["S", "4i", 0.4972, 0, 0.2412]]}}, "values": {"formation_energy_eV_per_atom": -0.489, "energy_above_hull_meV_per_atom": 8, "cohesive_energy_eV_per_atom": 3.15, "band_gap_eV": 0.88, "gap_is_direct": false, "least_direct_gap_eV": 1.57, "density_g_per_cm3": 6.54, "volume_Å3_per_atom": 22.06, "magnetic_order": "none", "formation_energy_with_spin_orbit_eV_per_atom": -0.407, "band_gap_with_spin_orbit_eV": 0.48, "least_direct_gap_with_spin_orbit_eV": 1.1, "dimensions_of_bonding": 3, "is_polar": false, "nearest_neighbours_Å": {"Li–S": 2.72, "Ag–S": 2.76, "Bi–S": 2.76}, "neighbours": {"Li": "6 S (2 at 2.72 and 4 at 2.76 Å) [LiS₆ octahedron]", "Ag": "6 S at 2.76 to 2.88 Å [AgS₆ octahedron, angles 86 to 95°]", "Bi1 and Bi2": "6 S at 2.76 to 2.93 Å [BiS₆ octahedron]", "S1": "1 Li at 2.72 Å, 2 Ag at 2.77 Å and 3 Bi (2 at 2.81 and 1 at 2.93 Å)", "S2": "3 Ag (2 at 2.76 and 1 at 2.82 Å) and 3 Bi (1 at 2.83 and 2 at 2.85 Å)", "S3": "2 Li at 2.76 Å, 3 Bi (1 at 2.76 and 2 at 2.84 Å) and 1 Ag at 2.88 Å"}, "shortest_distances_of_other_pairs_Å": {"Ag–Bi": 3.89, "Li–Bi": 3.91, "Li–Ag": 4.0}, "lowest_mixture_of_other_formulas": [{"formula": "LiBi3S5", "space_group": "C2/m", "share_of_atoms": 0.75, "formation_energy_eV_per_atom": -0.621, "structure_is_from": "OQMD"}, {"formula": "Ag2S", "space_group": "Cmcm", "share_of_atoms": 0.25, "formation_energy_eV_per_atom": -0.125, "structure_is_from": "the Materials Project"}], "energy_above_that_mixture_meV_per_atom": 8}, "notes_on_the_results": {"notes": ["Through its 6 S, Li shares edges with 2 Li, 4 Ag and 6 Bi, and corners with 6 Bi. Through its 6 S, Ag shares edges with 2 Li, 4 Ag and 6 Bi, and corners with 6 Bi. Through its 6 S, Bi1 shares edges with 2 Li, 4 Ag and 6 Bi, and corners with 4 Li and 2 Ag. Through its 6 S, Bi2 shares edges with 2 Li, 4 Ag and 6 Bi, and corners with 1 Li and 5 Ag.", "The relaxed crystal is itself among the listed phases, one from Alexandria.", "No moments survive from a start with parallel spins.", "The band gap is indirect, from a point near k = (0.98, 0.23, −0.5) to the zone-boundary point k = (1, 0, −0.5). The least direct gap lies at a point near k = (1, 0.07, −0.5). Here k is in the reciprocal axes of the conventional cell."]}, "run_times": {"relaxation_and_ground_state": ["The learned potential PET-MAD, first guess at the structure, which DFT may not use (12 atoms): 7 s on 4 vCPUs (AMD EPYC).", "r²SCAN single point, 3 runs (12 atoms): from 11 s (48 k-points) to 23 s (162 k-points) on 4 vCPUs (Intel Xeon), summing to 51 s.", "r²SCAN relaxation (12 atoms, 36 k-points, 7 steps): 19 s on 4 vCPUs (Intel Xeon).", "r²SCAN single point with band energies, 2 runs (12 atoms, 96 k-points): 12 s (bands at 46 k-points) and 21 s (bands at 157 k-points) on 16 vCPUs (Intel Xeon).", "r²SCAN single point with band energies (12 atoms, 96 k-points, bands at 15 k-points): 16 s on 4 vCPUs (Intel Xeon).", "r²SCAN+SOC single point with band energies, 2 runs (12 atoms, 48 k-points): 12 s (with a search for the band edges over many further k-points) and 16 s (bands at 12 k-points) on 16 vCPUs (Intel Xeon).", "Together these used 22 vCPU-minutes."]}}